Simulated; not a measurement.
{"formula": "ScCo4In", "space_group": "F-43m", "property": "Bader charges", "method": {"name": "r²SCAN, with Bader's analysis of the density", "program": "our DFT code", "known_error": "In our tests on over 100 crystals, our DFT code's and VASP's mean charges of an element differed by 0.01 e in the median, and by about 0.3 e at most, in perchlorates, where our DFT code's match a calculation with all the electrons."}, "notes": ["A Bader charge is not an oxidation state: in a salt it's usually smaller, and in an alloy it also counts how the atoms share the space.", "Our own script averages the atoms' charges, and gives any maximum of the density on a bond between two like atoms of a non-metal or metalloid to those atoms.", "Electrons between the atoms, as in an electride, count as an atom's unless the density has a maximum there.", "The remaining notes are on the crystal's structure and ground state.", "r²SCAN puts the magnetic metals Cr, Fe and Co too low in energy beside many of their compounds, so one that has been made can seem unstable, most of all where that element is among its competing phases.", "r²SCAN can give a metal moments that are too large, or that the real one lacks, and can choose the wrong order."], "values": {"mean_charges_e": {"Sc": 1.52, "Co": -0.4, "In": 0.1}, "mean_basin_volumes_Å3": {"Sc": 10.4, "Co": 13.7, "In": 17.9}}, "structure": {"cell": {"a": 6.929}, "sites": [["Sc", "4a", 0, 0, 0], ["Co", "16e", 0.6258, 0.6258, 0.6258], ["In", "4c", 0.25, 0.25, 0.25]], "relaxed_in": "r²SCAN", "starting_structure": "a calculated one from the Alexandria database"}, "ground_state": {"method": "r²SCAN", "program": "our DFT code", "energy_above_hull_meV_per_atom": 7, "magnetic_order": "ferromagnetic"}, "run_times": {"this_property": ["Our DFT code, r²SCAN single point with Bader charges (6 atoms, 1,024 k-points, spin-polarised): 63 s on 4 vCPUs (Intel Xeon)."]}}